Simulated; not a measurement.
{"formula": "La2CuGe6", "space_group": "Amm2", "property": "surface energy and work function", "of": {"face": "(0 0 1)", "terminations": ["2 Ge, with 2 Ge at 2.46 Å and Cu at 3.70 Å beneath it as cut", "La, with Ge at 1.14 Å, Ge at 2.62 Å, La at 3.76 Å and Cu at 5.02 Å beneath it as cut"]}, "method": {"name": "r²SCAN on a slab", "program": "dft", "known_error": "In our r²SCAN tests, work functions were 0.2 eV too low on average and up to 0.7 (37 faces of 16 crystals), and five elements' mean surface energies within 21% of measurement; compounds' are untested."}, "notes": ["The surface stress is rough: in our test on one face of a metal, it went from 0.8 to 1.9 N/m with the mesh and the thickness.", "The cut breaks 22.9 La–Ge (3.14 to 3.16 Å) bonds per nm², for the two new faces together.", "The slab's two sides differ, so its energy and stress are their means, and any pair of numbers is in the order of the terminations.", "The slab is bare and stoichiometric. A learned potential (PET-OMat) chose its cut and starting positions, from which r²SCAN relaxed it, with its middle held. A reconstruction may have been missed, and no other thickness was tried."], "structure": {"cell": {"a": 4.239, "b": 4.113, "c": 22.178}, "sites": [["La", "2a", 0, 0, 0], ["La", "2a", 0, 0, 0.3303], ["Cu", "2b", 0.5, 0, 0.5568], ["Ge", "2a", 0, 0, 0.6127], ["Ge", "2a", 0, 0, 0.7233], ["Ge", "2b", 0.5, 0, 0.1134], ["Ge", "2b", 0.5, 0, 0.2244], ["Ge", "2b", 0.5, 0, 0.4483], ["Ge", "2b", 0.5, 0, 0.8818]], "relaxed_in": "r²SCAN", "starting_structure": "a calculated one from the Materials Project", "slab": {"atoms": 9, "thickness_A": 11.1, "surface_cell": {"a": 4.11, "b": 4.24, "gamma": 90.0}}}, "values": {"mean_surface_energy_J_per_m2": 1.09, "work_function_eV": [4.62, 2.47], "mean_tensile_surface_stress_averaged_over_directions_N_per_m": 0.7, "outer_atoms_move_out_from_slab_middle_A": [{"Ge": 0.05}, {"La": -0.27}]}, "ground_state": {"method": "r²SCAN", "program": "dft", "energy_above_hull_meV_per_atom": 68, "magnetic_order": "none"}, "run_times": {"this_property": ["The learned potential PET-OMat, first guess at the structure, which DFT may not use (9 atoms): 9 s on 4 vCPUs (AMD EPYC).", "The learned potential PET-OMat, screening and relaxations of candidate slabs, 3 runs (at most 112 atoms): from 34 s (1 face) to 5.8 min (14 faces) on 16 vCPUs, summing to 6.9 min.", "r²SCAN relaxation in a fixed cell, 3 runs (cell with vacuum): from 17 s (9 atoms, 81 k-points, 4 steps) to 1.9 min (27 atoms, 36 k-points, 6 steps) on 16 vCPUs (AMD EPYC), summing to 3.4 min.", "r²SCAN single point, 4 runs: from 44 s (9 atoms, 1,092 k-points) to 94 s (27 atoms, 70 k-points, cell with vacuum) on 16 vCPUs (AMD EPYC), summing to 4.5 min.", "r²SCAN single point, 2 runs (9 atoms): 45 s (182 k-points, cell with vacuum) and 4.0 min (1,200 k-points) on 4 vCPUs.", "Together these used 4.3 vCPU-hours.", "These runs were for 3 cuts of its faces together."]}}